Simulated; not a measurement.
{"formula": "La2O2Te", "space_group": "I4/mmm", "property": "point defect", "of": {"defect": "O on Te's site"}, "method": {"name": "DD-RSH-CAM supercell at one k-point, with the atoms held where r²SCAN left them after a search in PBEsol, and corrected for its size", "program": "VASP 6.6.1, with our DFT code for the band gap and the permittivities, and pydefect 0.10.1 for the correction", "known_error": "This sort of defect wasn't checked systematically, but donors' levels deeper than 0.1 eV were 0.4 eV from measured ones on average, and anion vacancies' 0.2 eV."}, "notes": ["Charges from +2 to −2 were calculated, in a supercell of 60 atoms whose images lie 11.7 Å apart. There, at one mean-value k-point, away from Γ, VASP relaxed 17 defect structures with PBEsol, and then, with r²SCAN, the best at each charge that the defect held. A relaxation stops, often at its first step in the second functional, once it is predicted to gain under 4 meV more in the first or 8 meV in the second, and that gain is counted. One that runs out of steps may have up to 50 meV left. The size correction (after Kumagai and Oba) uses a static permittivity of 16 to 24 by axis.", "VASP then ran DD-RSH-CAM on six of the defect's structures and on the perfect cell, with the atoms held. Those are the states that were stable in r²SCAN or might become so, and the hybrid hasn't tested any other charge. The valence-band top is the perfect cell's highest level, moved by r²SCAN's step from its k-point to the true top, and the gap of 3.1 eV is DD-RSH-CAM's by our DFT code. These values leave out spin–orbit coupling, which narrows the ground state's gap by 0.19 eV. DD-RSH-CAM's share of exact exchange falls from 100% at short range to 16% at long range, which is the inverse of the crystal's electronic permittivity, and is half way between at 0.4 Å.", "In our tests on nine oxides of Zn, Cd or main-group metals, DD-RSH-CAM's gap was always wider than the measured one, by 0.7 eV on average. So this gap may be too wide, and levels may lie nearer one edge or both than is given.", "The remaining notes are on the crystal's structure and ground state.", "The gap in r²SCAN is typically 20 to 30% too narrow, by our tests.", "With spin–orbit coupling a gap in r²SCAN is usually too narrow, so it needn't be nearer the real one than the gap without."], "caution": "Some of these results are doubtful; see the notes after them.", "values": {"host_band_gap_eV": 3.06, "stable_charges": [2, 0, -1], "transition_levels": [{"charges": "+2/0", "above_valence_band_eV": 0.89, "below_conduction_band_eV": 2.17}, {"charges": "0/-1", "above_valence_band_eV": 2.74, "below_conduction_band_eV": 0.31}]}, "structure": {"cell": {"a": 4.131, "c": 13.159}, "sites": [["La", "4e", 0, 0, 0.3409], ["O", "4d", 0, 0.5, 0.25], ["Te", "2a", 0, 0, 0]], "relaxed_in": "r²SCAN", "starting_structure": "a measured one from the Crystallography Open Database"}, "ground_state": {"method": "r²SCAN", "program": "our DFT code", "energy_above_hull_meV_per_atom": 0, "magnetic_order": "none"}, "notes_on_the_results": {"notes": ["As the Fermi level rises through the gap, the defect's charge goes from +2 to 0, then −1. (+2/0) lies 0.89 eV above the valence-band top and 2.17 eV below the conduction-band bottom. It takes more than one electron at once (negative U), and there the charge +1 lies 0.25 eV higher. (0/−1) lies 2.74 eV above the valence-band top and 0.31 eV below the conduction-band bottom.", "Counting from the valence-band top, the study from r²SCAN's energies, in HSE06's gap of 2.8 eV, has (+2/0) at 0.59 eV; (0/−1) at 2.47 eV. That puts (+2/0) 2.18 eV and (0/−1) 0.30 eV below HSE06's conduction-band bottom.", "At a charge of 0, it has 2 La at 2.24 Å, 2 Te at 3.32 Å and 4 O at 3.58 Å, where Te had 8 La at 3.59 Å, 8 O at 3.88 Å and 4 Te at 4.13 Å (of which 6 La are now 4.00 to 5.12 Å away, 4 O are now 4.74 Å away and 2 Te are now 5.16 Å away), and lies 1.7 Å off the site. At a charge of −1, with one unpaired electron and 44% of the atoms' spin on two La and one O, it has 2 La at 2.19 Å, 2 Te at 3.31 Å and 4 O at 3.61 Å, where Te had 8 La at 3.59 Å, 8 O at 3.88 Å and 4 Te at 4.13 Å (of which 6 La are now 4.06 to 5.23 Å away, 4 O are now 4.87 Å away and 2 Te are now 5.48 to 5.51 Å away), and lies 1.8 Å off the site. At a charge of +2, it has 2 Te at 2.08 to 4.06 Å, 4 La at 2.55 to 3.40 Å and 2 O at 3.30 Å, where Te had 8 La at 3.59 Å, 8 O at 3.88 Å and 4 Te at 4.13 Å (of which 4 La are now 5.09 to 5.55 Å away, 6 O are now 4.21 to 5.41 Å away and 2 Te are now 4.95 to 6.11 Å away), and lies 2.3 Å off the site.", "Much of the conduction-band bottom lies on La, whose 4f levels r²SCAN misplaces, so the defect's levels are less sure than usual.", "At a charge of +2 it has moved so far that it is really an interstitial beside a vacancy. An electron that might trap itself beside it wasn't sought. Only the nearest neighbours are listed, so longer bonds may be left out."]}, "run_times": {"this_property": ["Our DFT code, r²SCAN DFPT permittivity and Born charges with their ground state (5 atoms, 147 k-points, further k-points of its own for the field's response): 31 s on 4 vCPUs (AMD EPYC).", "Our DFT code, RPA@r²SCAN dielectric matrix at one q-point with its ground state (5 atoms, 9 k-points, 1,008 empty bands, 150 eV screening cutoff): 8 s on 16 vCPUs (AMD EPYC).", "Our DFT code, DD-RSH-CAM single point (5 atoms, 147 k-points): 26 s on 16 vCPUs (AMD EPYC).", "Our DFT code, DD-RSH-CAM's screened stand-in single point with band energies (5 atoms, 147 k-points, bands at 4 k-points): 47 s on 16 vCPUs (AMD EPYC).", "Our DFT code, r²SCAN single point (5 atoms, 100 k-points): 5 s on 4 vCPUs (AMD EPYC).", "Our DFT code, HSE06 single point with band energies (5 atoms, 147 k-points, bands at 4 k-points): 54 s on 16 vCPUs (AMD EPYC).", "Our DFT code, r²SCAN single point with band energies (5 atoms, 147 k-points, bands at 4 k-points): 6 s on 4 vCPUs (AMD EPYC).", "Our DFT code, r²SCAN DFPT Γ-point phonons, permittivity and Born charges with their ground state (5 atoms, 147 k-points, further k-points of its own for the field's response): 46 s on 4 vCPUs (AMD EPYC).", "pydefect, finite-size charge corrections, 25 runs: 2 to 3 s each on 4 vCPUs, summing to 53 s.", "Its runs, timed or not, include those on the perfect crystal, and the semilocal search for the defect's structures."]}}